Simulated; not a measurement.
{"property": "capture of carriers at a defect's level", "host": "monoclinic HfO₂", "formula": "HfO2", "space_group": "P2_1/c", "defect": "an interstitial O", "symbol": "O_i", "level": "(0/-1)", "series": ["Capture at the levels of O_i in monoclinic HfO₂", "Capture at the (0/-1) level of O_i in monoclinic HfO₂, alone and with a neighbouring defect", "Capture at the (0/-1) level of interstitials in monoclinic HfO₂", "Capture at the (0/-1) level of interstitial O, in several hosts"], "method": "Every value is calculated by DFT, and not measured, in our plane-wave PAW DFT code. Each is under its method's name: the screened hybrid HSE06; DD-r²SCAN, which is r²SCAN with a share of 1/ε∞ = 0.22 of unscreened exact exchange; the middle-range hybrid HISS; or plain r²SCAN, whose gap is too narrow. The cell has 144 sites, on r²SCAN's lattice, with one mean-value k-point and smooth cutoffs centred on 510 eV (HSE06 and HISS) and 540 eV (DD-r²SCAN and r²SCAN). Each charge's start came from a search of many sites, shapes and spins in r²SCAN and HSE06, on an earlier build. HSE06 relaxed those starts. To find two states that a downhill path joins, one charge's structure is then given the other charge and relaxed. Each method relaxed both states at those spins, and followed each along the line through the minima, with closed shells kept unpolarised. Lower electronic states were searched for at both minima's structures, and not at the other points. The points take a looser SCF tolerance than the default, which moved a test's energy by under 0.2 meV. Where the carrier leaves its orbital on the defect, the difference of the two curves is extended as a straight line. Levels have Kumagai and Oba's correction (Phys. Rev. B 89, 195205), and count from that method's own band edges. The ions beyond the cell are added, as a second vibration that a point charge displaces, to the relaxation energies, Huang–Rhys factors, light, barriers and cross-sections. Cross-sections follow Alkauskas, Yan and Van de Walle (Phys. Rev. B 90, 075202), on each method's anharmonic curves. All take HSE06's electron–phonon coupling with the bands within 26 meV of the edge, uncorrected for the cell's charge, and a point charge's Sommerfeld factor at HSE06's harmonic mean mass. That analysis is by our own code. There is no spin–orbit coupling, dispersion term, vibrational entropy or narrowing of the gap by vibrations.", "lab_check": {"result": "This kind missed most of the marks that were set before it was compared with measurements. Only its levels passed. The figures are HSE06's, mostly for Si, Ge and GaN, and no gate oxide or silicon nitride was checked.", "levels": "Passed in HSE06 and DD-r²SCAN, and missed in the other two. 55 of 57 were found, and missed by 0.13 eV on average (10% of the gap), and by up to 0.67. DD-r²SCAN's missed by 0.13, HISS's by 0.18 and r²SCAN's by 0.28. Differences within a host missed by 0.14 eV, which is 90% of their mean size, though those over 0.2 eV had the right sign in 93% of pairs. The only three in oxides (Ga₂O₃ and ZnO) were all about 0.4 eV too shallow (34 to 71% of their depth). HSE06's gaps of GaN and AlN are 8% too narrow, and the other hybrids' 5 to 16% too wide. Oxides' gaps may be further off.", "relaxation_energies": "Missed. 20 were too large by 0.17 eV on average (53% of the measured mean), as an offset and not a factor, and the other hybrids' were larger still. In GaN about 0.07 eV of that comes from how the measured ones are defined. Changes within a host were good to 28%, and those over 0.1 eV had the right sign in 96% of pairs. Ten phonon energies were 37% too low, largely as they leave out the ions beyond the cell.", "light": "Missed. All 16 energies were too low, by 0.45 eV on average (17%; DD-r²SCAN's missed by 12% and HISS's by 11%) and by up to 1.3 in ZnO, though changes over 0.2 eV within a host all had the right sign. Ten widths in GaN were within 11% on average, but their order was unreliable.", "cross_sections": "Missed badly. 30 of 44 got a value. The 16 that release under three times their relaxation energy were off by a median factor of 10, and by up to 10⁵. The other 14 were off by a median factor of about 6,000, and by up to 10¹⁰ or more, nearly all too low, as were all 7 at attractive centres.", "barriers": "Missed. The cross-sections' own had a value for only 11, which missed by 0.02 eV on average, or as much as their size. Of the 16 classical barriers on the curves, 8 were under 0.1 eV, and the rest were 0.12 to 2.3 eV. So a high barrier or a small cross-section here doesn't show that the real capture is slow."}, "known_error": "A random sample, of 69 levels of 25 defects, was repeated in HSE06 in a cell about twice as large, at one k-point. In gaps over 2 eV the levels moved by 0.3% of the gap on average, the relaxation energies by 1.5% of their mean and the barriers by 5% of theirs. In narrower gaps those were 1.3%, 7% and 27%, the last mostly in a few cases. Cross-sections typically moved under twofold, but at worst by over 10⁵ (in Ge). By the later, fuller set of those repeats, about one in nine distances between the minima, and one in seven Huang–Rhys factors, moved by 10% or more. Searching 26 crossings in all coordinates changed their barriers by about 20% of their mean, and lowered 5 by over 0.1 eV. In a small cell, VASP's HSE06 repeated 172 sums of the two relaxation energies to 0.3% of their mean in the wider gaps, and to 0.5% in the narrower. In one more it ended in another electronic state, and was 55% higher. A barrier that rests on an extended curve is rough. Searching 61 defects again, with three times the random moves, found a lower state at 7 of their 183 stable charges (4%).", "definitions": "Q is the mass-weighted distance along the straight line from the higher charge's minimum (x = 0) to the lower's (x = 1). A charge's relaxation energy is its energy at the other's structure above its own minimum. Its phonon energy is from the cell's curvature along Q about that minimum, and its Huang–Rhys factor counts the phonons in its relaxation. A barrier on the curves is the least classical energy at which the two states meet, with the carrier at its band's edge. Tunnelling or a crossing off the line can make a real activation energy far lower, and a repulsive centre's field adds to it. Marcus's is (released − λ)²/4λ, for the mean relaxation energy λ, where the two are within twofold. A capture is inverted if it releases more than the final charge's relaxation energy. Light's energies are vertical ones, between the level and that band's edge. They're given where they lie in the gap and both charges keep the carrier on the defect, and don't show that it glows. A width is at half height, for a Gaussian. It takes one vibration along the line for all those in the cell, and so is narrower than they would give wherever soft and stiff ones both take part. A cross-section is for direct capture by many phonons alone, into one final structure, and is the coefficient over √(3kT/m), with the density-of-states mass. It leaves out capture through excited or hydrogen-like states, other vibrations, Auger capture and light, so a real one can be far larger. The carrier is taken to be in its band, though many oxides trap holes by themselves. A host's atom between the sites, with an empty site beside it, has sometimes just swung aside by about 1 Å, with its bonds whole. A small v is a vacancy.", "notes_with_values_in_HSE06_unless_they_name_another_method": ["In this host HSE06 traps a hole with no defect, about 0.11 eV from its band's edge. So a defect binds one only by as much as its level is deeper than that.", "Some of these results are doubtful; see the notes after them."], "band_gap_eV": {"HSE06": 5.72, "DD-r²SCAN": 6.58, "HISS": 6.58, "r²SCAN": 4.59}, "level_above_valence_band_eV": {"HSE06": 2.89, "DD-r²SCAN": 3.2, "HISS": 3.5, "r²SCAN": 1.92}, "distance_between_the_minima_u½Å": {"HSE06": 6.52, "DD-r²SCAN": 6.55, "HISS": 6.54, "r²SCAN": 6.8}, "longest_move_of_an_atom_Å": {"HSE06": 0.99, "DD-r²SCAN": 1.01, "HISS": 1.03, "r²SCAN": 1.0}, "part_of_each_relaxation_energy_from_ions_beyond_the_cell_eV": 0.28, "states": [{"charge": 0, "net_spin_μB": 0, "structure_in_HSE06": "One O lies 0.77 Å from a 3-fold site of O, with 1 O at 1.45 Å and 3 Hf at 2.18 to 2.45 Å.", "relaxation_energy_eV": {"HSE06": 2.91, "DD-r²SCAN": 3.04, "HISS": 3.46, "r²SCAN": 2.2}, "phonon_energy_meV": {"HSE06": 35, "DD-r²SCAN": 36, "HISS": 38, "r²SCAN": 33}, "Huang_Rhys_factor": {"HSE06": 78.0, "DD-r²SCAN": 80.0, "HISS": 87.0, "r²SCAN": 62.0}}, {"charge": -1, "net_spin_μB": 1, "structure_in_HSE06": "One O lies between the sites, with 5 O at 2.04 to 2.63 Å and 3 Hf at 2.10 to 2.35 Å.", "relaxation_is_a_rough_one_from_an_extended_curve_in": "HSE06, DD-r²SCAN, HISS and r²SCAN", "relaxation_energy_eV": {"HSE06": 3.96, "DD-r²SCAN": 3.98, "HISS": 4.22, "r²SCAN": 3.34}, "phonon_energy_meV": {"HSE06": 26, "DD-r²SCAN": 27, "HISS": 27, "r²SCAN": 25}, "Huang_Rhys_factor": {"HSE06": 140.0, "DD-r²SCAN": 140.0, "HISS": 150.0, "r²SCAN": 130.0}}], "electron_capture": {"reaction": "O_i(0) + e⁻ → O_i(-1)", "centre": "neutral", "energy_released_eV": {"HSE06": 2.83, "DD-r²SCAN": 3.38, "HISS": 3.07, "r²SCAN": 2.67}, "barrier_rests_on_an_extended_curve_in": "HSE06 and DD-r²SCAN", "barrier_on_the_curves_eV": {"DD-r²SCAN": 0.04, "r²SCAN": 0.07}, "Marcus's_barrier_eV": {"HSE06": 0.03, "DD-r²SCAN": 0.0, "HISS": 0.04, "r²SCAN": 0.0}, "absorbed_light_that_frees_the_carrier_eV": {"DD-r²SCAN": 6.41, "HISS": 6.53}, "no_cross_section": "No usable electron–phonon coupling was obtained."}, "hole_capture": {"reaction": "O_i(-1) + h⁺ → O_i(0)", "centre": "attractive", "energy_released_eV": {"HSE06": 2.89, "DD-r²SCAN": 3.2, "HISS": 3.5, "r²SCAN": 1.92}, "barrier_on_the_curves_eV": {"HSE06": 0.0, "DD-r²SCAN": 0.01, "HISS": 0.0, "r²SCAN": 0.03}, "Marcus's_barrier_eV": {"HSE06": 0.02, "DD-r²SCAN": 0.01, "HISS": 0.01, "r²SCAN": 0.07}, "emitted_light_eV": {"DD-r²SCAN": 0.17}, "no_cross_section": "No usable electron–phonon coupling was obtained."}, "agreement_between_methods": {"the_level_lies": {"in the gap's upper half": "HSE06 and HISS", "in the gap's lower half": "DD-r²SCAN and r²SCAN"}, "the_lower_barrier_on_the_curves_is": {"the hole's": "HSE06 and HISS", "neither, within 0.05 eV or both too high": "DD-r²SCAN and r²SCAN"}, "the_electron's_capture_is": {"not inverted": "HSE06, DD-r²SCAN, HISS and r²SCAN"}, "the_hole's_capture_is": {"not inverted": "HSE06 and r²SCAN", "inverted": "DD-r²SCAN and HISS"}, "range_of_λ_among_the_hybrids_as_percent_of_its_mean": 11}, "atoms_in_HSE06": {"orbital_that_takes_the_carrier": "By Löwdin's projections at x = 0.44 and one k-point, which can make like atoms differ, it has 44% on O2 (mostly p) and 43% on O1 (mostly p), and 1% on the half of the atoms that is furthest from the defect.", "bonds_and_near_distances_that_change_most_Å_from_0_to_-1": ["Hf1–O2 2.272 → 3.168", "Hf4–O2 3.088 → 2.348", "O1–O2 1.453 → 2.039", "O1–Hf3 2.452 → 2.209", "Hf2–O1 2.262 → 2.129", "Hf2–O9 2.152 → 2.272"], "columns": "atom | place at x = 0, in Å from the defect's middle | move to x = 1, in Å | moments at x = 0 and 1, in μB | Bader charges likewise", "nearest_atoms": ["O1 | 0.00 0.00 0.00 | -0.19 0.18 0.20 | 0.00 0.36 | -0.73 -1.14", "O2 | -0.63 1.02 0.83 | 0.15 0.74 0.63 | 0.00 0.56 | -0.74 -0.98", "Hf1 | -2.08 -0.61 0.20 | -0.02 -0.02 -0.03 | 0.00 0.00 | 2.77 2.76", "Hf2 | 0.87 2.06 -0.30 | -0.10 -0.03 0.10 | 0.00 0.00 | 2.77 2.77", "Hf3 | 0.41 -0.15 2.41 | -0.09 0.08 -0.07 | 0.00 0.00 | 2.78 2.77", "O3 | -0.98 -2.25 -0.47 | 0.03 0.05 -0.04 | 0.00 0.02 | -1.35 -1.35", "O4 | 1.93 0.96 1.40 | 0.09 -0.01 0.01 | 0.00 0.00 | -1.41 -1.41", "O5 | 1.51 -1.76 1.22 | -0.02 0.03 -0.02 | 0.00 0.00 | -1.40 -1.40", "O6 | 0.13 1.44 -2.19 | -0.04 -0.04 0.05 | 0.00 0.00 | -1.36 -1.36", "O7 | -1.29 -1.23 2.06 | -0.03 -0.03 -0.03 | 0.00 0.00 | -1.36 -1.36", "O8 | -0.82 1.27 3.23 | -0.17 -0.34 0.32 | 0.00 0.01 | -1.35 -1.33", "O9 | 1.93 3.56 -1.43 | 0.00 0.00 0.01 | 0.00 0.00 | -1.40 -1.41", "Hf4 | -2.49 2.42 2.85 | 0.17 -0.09 -0.05 | 0.00 0.01 | 2.77 2.78", "O10 | -1.29 3.88 2.08 | -0.06 0.13 0.06 | 0.00 0.03 | -1.36 -1.34"]}, "curves_in_HSE06": {"columns": "x | Q in u½Å | the cell's energy in eV above its own minimum, of O_i(0) | of O_i(-1). Brackets mark a point that the curve leaves out, as one charge's electrons are changing their state there or before it, and a dash one that wasn't obtained.", "points": ["-0.54 | -3.49 | 2.617 | (5.556)", "-0.41 | -2.67 | 1.426 | (4.373)", "-0.28 | -1.85 | 0.631 | (3.586)", "-0.16 | -1.04 | 0.181 | (3.143)", "0.00 | 0.00 | 0.000 | (2.970)", "0.11 | 0.72 | 0.071 | (2.820)", "0.22 | 1.45 | 0.260 | 2.204", "0.33 | 2.17 | 0.534 | 1.610", "0.44 | 2.90 | 0.863 | 1.107", "0.56 | 3.62 | 1.223 | 0.702", "0.67 | 4.35 | 1.591 | 0.393", "0.78 | 5.07 | 1.951 | 0.175", "0.89 | 5.79 | 2.296 | 0.044", "1.00 | 6.52 | 2.628 | 0.000", "1.20 | 7.82 | 3.228 | 0.142", "1.41 | 9.19 | (3.738) | 0.575", "1.66 | 10.83 | – | 1.367", "1.93 | 12.58 | – | 2.748"]}, "host_crystal": {"primitive_cell_Å": ["5.1136 0.0000 -0.0068", "0.0000 5.1816 0.0000", "-0.8647 0.0000 5.2237"], "supercell_matrix": [[-1, 2, -1], [1, 2, 1], [2, -1, -1]], "nearest_image_Å": 12.4, "means_over_directions_in_r²SCAN": {"optical_permittivity": 4.55, "static_permittivity": 17.6, "mean_longitudinal_optical_phonon_meV": 83}, "masses_of_one_band_and_valley_in_HSE06": {"electron": {"density_of_states": 1.6, "harmonic_mean": 1.3}, "hole": {"density_of_states": 3.1, "harmonic_mean": 2.7}}}, "notes_on_the_results": {"notes_with_values_in_HSE06_unless_they_name_another_method": ["At the other charge's structure O_i(0) has a lower electronic state than the one whose values are given: by 0.26 eV in HSE06 (net spin 2 μB), 0.44 eV in DD-r²SCAN (net spin 2 μB), 0.45 eV in HISS (net spin 2 μB) and 0.22 eV in r²SCAN (net spin 2 μB).", "O_i(-1) is never the lowest charge (a negative U), by at least 0.39 eV: 0 and -2 are equal at 2.50 eV from the valence band's edge.", "In HSE06 the curves leave out one or more points at or between the minima, from where the energy or slope breaks from their trend, so barriers beyond that are less sure.", "In HSE06, DD-r²SCAN, HISS and r²SCAN an atom moves by over 0.6 Å, so one straight vibration describes the change only roughly."]}, "run_times": ["HSE06 relaxation and search for lower electronic states in our DFT code, 3 runs (145 atoms): 33 to 41 s each on one H200.", "HSE06 in our DFT code: both charges' relaxations, the points of both curves, and the searches for lower electronic states (145 atoms): 340 s on one H200.", "HSE06 relaxation of the perfect supercell, and band edges in the primitive cell, in our DFT code (144 atoms): 19 s on one H200.", "DD-r²SCAN in our DFT code: both charges' relaxations, the points of both curves, and the searches for lower electronic states (145 atoms): 434 s on one H200.", "DD-r²SCAN relaxation of the perfect supercell, and band edges in the primitive cell, in our DFT code (144 atoms): 17 s on one H200.", "HISS in our DFT code: both charges' relaxations, the points of both curves, and the searches for lower electronic states (145 atoms): 405 s on one H100.", "HISS relaxation of the perfect supercell, and band edges in the primitive cell, in our DFT code (144 atoms): 49 s on one H200.", "r²SCAN in our DFT code: both charges' relaxations, the points of both curves, and the searches for lower electronic states (145 atoms): 1,286 s on 32 vCPUs (AMD EPYC).", "r²SCAN relaxation of the perfect supercell, and band edges in the primitive cell, in our DFT code (144 atoms): 20 s on 32 vCPUs (AMD EPYC)."]}